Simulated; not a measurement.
{"formula": "Ba3Zr2Se7", "space_group": "I4/mmm", "property": "orbital make-up of the electronic states", "method": {"name": "r²SCAN+rVV10, with Löwdin's projections of the states", "program": "our DFT code", "known_error": "In our tests on 61 crystals, our DFT code and VASP agreed within 0.05 eV on a centre and 1 point on a share nine times in ten, but another choice of orbitals often changes a share by 10 to 60% of itself, and typically moves a centre by 0.1 eV, or by 0.3 for an early metal's d and 0.7 for a metal's p."}, "notes": ["Our DFT code projects the states on free atoms' orbitals, made orthogonal by Löwdin's method, and our own script averages over energy, so counts and shares are approximate.", "A shell's centre is the mean energy of the middle 80% of its filled states, over all its element's atoms, and its marks are the means around their 10% and 90% points. Its count includes its share of the bonds, so a formally empty shell has one too.", "Energies are from the valence-band top, and states are counted down to −17 eV. A shell may have gaps between its marks, so its centre is a mean and needn't be a level. Weight in a distant band can pull a mark far out, and the centre too.", "The shares of the highest filled and the lowest empty state are means over any states that are degenerate with them. Those within 0.3 eV can differ, since a flatter band nearby can outweigh that state.", "The rest of the states lies in shells that aren't named, such as most elements' outer s, or in no orbital, as between the atoms. Most metals' empty p shells aren't projected on, so their neighbours' counts and shares take in part of that weight.", "The empty d shell of Ba is projected on for the shares, and not for the counts.", "The d shell of Ba is wide enough to take in part of the neighbours' states, so its weight in the filled states can be too high.", "These states are calculated without spin–orbit coupling, which would split Ba 5p and Se 4p."], "caution": "The crystal's structure or ground state is in some doubt; see the notes after the results.", "values": {"filled_shells": {"Ba 5p": {"electrons_per_atom": 6.0, "centre_eV": -13.12, "lower_mark_eV": -13.6, "upper_mark_eV": -12.3}, "Zr 4d": {"electrons_per_atom": 2.8, "centre_eV": null, "lower_mark_eV": null, "upper_mark_eV": -1.6}, "Se 4p": {"electrons_per_atom": 5.0, "centre_eV": -2.19, "lower_mark_eV": -3.9, "upper_mark_eV": -0.6}}, "shares_within_0.3_eV_of_the_valence_band_top_percent": {"Se 4p": 92, "Ba 5d": 5, "Zr 4d": 1, "the rest": 2}, "shares_within_0.3_eV_of_the_conduction_band_bottom_percent": {"Zr 4d": 83, "Ba 5d": 7, "Se 4p": 6, "the rest": 4}, "shares_of_the_highest_filled_state_percent": {"Se 4p": 96, "Ba 5d": 3, "the rest": 1}, "shares_of_the_lowest_empty_state_percent": {"Zr 4d": 88, "Ba 5d": 8, "the rest": 3}}, "structure": {"cell": {"a": 5.209, "c": 26.641}, "sites": [["Ba", "2a", 0, 0, 0], ["Ba", "4e", 0, 0, 0.18], ["Zr", "4e", 0, 0, 0.3987], ["Se", "2b", 0, 0, 0.5], ["Se", "4e", 0, 0, 0.3], ["Se", "8g", 0, 0.5, 0.096]], "relaxed_in": "r²SCAN+rVV10", "starting_structure": "a calculated one from the Alexandria database"}, "ground_state": {"method": "r²SCAN+rVV10", "program": "our DFT code", "energy_above_hull_meV_per_atom": 55, "magnetic_order": "none"}, "notes_on_the_results": {"notes": ["Part of Zr 4d lies far down, among the s bands, which pull its lower mark down to −9.7 eV, and can pull its centre too, which comes out at −3.47 eV, so neither is given as a value.", "The highest energy at which Ba 5p holds most of the states is −12.63 eV, with no empty range between that and the next filled states.", "The remaining notes are on the crystal's structure and ground state.", "In r²SCAN+rVV10, a gap as narrow as this crystal's is often half the real one, or less."]}, "run_times": {"this_property": ["Our DFT code, r²SCAN+rVV10 single point with density of states, 2 runs (12 atoms, 6×6×6 k-mesh, 11×11×11 k-mesh for the density of states): 34 to 38 s each on 16 vCPUs (AMD EPYC).", "Of these, the runs added for the analysis of the shells (methods run: r²SCAN+rVV10) used 10 vCPU-minutes.", "Of these, the runs added for the analysis of the band edges (methods run: r²SCAN+rVV10) used 9.1 vCPU-minutes.", "A calculation may also rest on runs that weren't added for it."]}}